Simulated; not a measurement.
{"formula": "Cs3PbPu2O9", "space_group": "Cm", "property": "relaxed structure and formation energy", "method": {"name": "r²SCAN", "program": "dft", "known_error": "On compounds of Pa to Cm in our tests, with or without rVV10, it missed over 50 measured formation enthalpies by 0.07 to 0.08 eV per atom and 147 volumes by 2.2% on average."}, "notes": ["A learned potential took the relaxation's first steps, and DFT finished it. No distortion of lower symmetry was looked for, except any that an order of spins or orbitals brings, so the crystal may be unstable against one.", "The values with spin–orbit coupling rest on a further run, with no atom moved and the spins started along c. All the others leave it out. With Pa to Cm we haven't tested the coupling's effect on the formation energy against measurement, and it can differ much between functionals and between programs.", "The hull is built from a list of measured and predicted phases of these elements, in the same method. Most of those were relaxed by a learned potential and then loosely by DFT, which in a few left the potential's cell as it was.", "In our tests the cohesive energies of Th to Cm missed by up to 1 eV per atom.", "Without spin–orbit coupling, which lowers free atoms of Tl, Pb, Bi and Po, the cohesive energy is too high.", "The density takes Pu's mass number as 244.", "A label such as Cs1 counts that element's sites, in the structure's order.", "The formation energy is relative to bcc Cs, fcc Pb, distorted δ-Pu (not its usual form, antiferromagnetic in r²SCAN, unlike the real metal) and O₂ molecules.", "Our list of phases has no other structure of this formula, so none was compared.", "A partly filled 5f shell has several states in r²SCAN, and a calculation can end in one that is up to 0.1 eV per atom above the lowest, with another gap and another ranking of the magnetic orders. An order of the 5f electrons can distort a crystal far more here than it really does: in our tests it strained a cubic one by 3.5%.", "The moments on plutonium are the spins alone, without the orbital moment, which opposes the spin and is usually as large or larger. The real moments on plutonium, and their order, may be quite different, or they may vanish.", "Plutonium has no stable isotope, so this crystal is radioactive.", "With spin–orbit coupling a gap in r²SCAN is usually too narrow, so it needn't be nearer the real one than the gap without.", "r²SCAN can choose the wrong magnetic order, or give one to a crystal that really has none."], "caution": "Some of these results are doubtful; see the notes after them.", "values": {"formation_energy_eV_per_atom": -2.237, "energy_above_hull_meV_per_atom": 47, "cohesive_energy_eV_per_atom": 4.7, "band_gap_eV": 0.89, "gap_is_direct": false, "least_direct_gap_eV": 0.96, "density_g_per_cm3": 7.32, "volume_Å3_per_atom": 18.71, "magnetic_order": "ferrimagnetic", "kind_of_order_is_decided_in_this_method": false, "net_moment_μB_per_formula_unit": 1.0, "formation_energy_with_spin_orbit_eV_per_atom": -2.279, "band_gap_with_spin_orbit_eV": 0.66, "dimensions_of_bonding": 3, "is_polar": true, "nearest_neighbours_Å": {"Pu–O": 1.82, "Pb–O": 2.27, "Cs–O": 3.07}, "neighbours": {"Cs1 and Cs2": "12 O at 3.18 to 3.38 Å [distorted CsO₁₂ cuboctahedron]", "Cs3": "12 O at 3.07 to 3.29 Å [distorted CsO₁₂ cuboctahedron]", "Pb": "6 O (3 at 2.27 and 3 at 3.01 Å) [PbO₃ trigonal pyramid]", "Pu1": "6 O (4 at 1.82 to 2.08 and 2 at 2.44 Å) [PuO₆ octahedron, uneven bonds, angles 85 to 94°]", "Pu2": "6 O (5 at 1.87 to 2.10 and 1 at 2.60 Å) [PuO₆ octahedron, uneven bonds, angles 85 to 93°]", "O1 and O6": "2 Pu (1 at 1.89 to 1.96 and 1 at 2.44 to 2.60 Å) (179 to 180° apart) and 4 Cs at 3.19 to 3.38 Å", "O2 and O4": "1 Pu at 1.82 to 1.87 Å, 1 Pb at 3.01 Å and 4 Cs at 3.07 to 3.38 Å", "O3 and O5": "1 Pu at 2.08 to 2.10 Å, 1 Pb at 2.27 Å and 4 Cs at 3.18 to 3.25 Å"}, "shortest_distances_of_other_pairs_Å": {"Cs–Pb": 3.72, "Cs–Pu": 3.86}, "lowest_mixture_of_other_formulas": [{"formula": "Cs2PuO4", "space_group": "I4/mmm", "share_of_atoms": 0.467, "formation_energy_eV_per_atom": -2.454, "structure_is_from": "the Materials Project"}, {"formula": "Cs2Pu2O7", "space_group": "C2/m", "share_of_atoms": 0.244, "formation_energy_eV_per_atom": -2.598, "structure_is_by_analogy": true}, {"formula": "Pb3O4", "space_group": "P4_2/mbc", "share_of_atoms": 0.156, "formation_energy_eV_per_atom": -1.166, "structure_is_from": "the Materials Project"}, {"formula": "CsPuO4", "space_group": "P2_1/c", "share_of_atoms": 0.133, "formation_energy_eV_per_atom": -2.418, "structure_is_by_analogy": true}], "energy_above_that_mixture_meV_per_atom": 47}, "structure": {"cell": {"a": 11.282, "b": 6.35, "c": 7.838, "beta": 90.68}, "sites": [["Cs", "2a", 0, 0, 0], ["Cs", "2a", 0.327, 0, 0.3075], ["Cs", "2a", 0.6558, 0, 0.6461], ["Pb", "2a", 0.6852, 0, 0.135], ["Pu", "2a", 0.3192, 0, 0.8088], ["Pu", "2a", 0.9811, 0, 0.5002], ["O", "2a", 0.1771, 0, 0.678], ["O", "2a", 0.4582, 0, 0.93], ["O", "2a", 0.8366, 0, 0.3286], ["O", "4b", 0.0548, 0.2065, 0.3688], ["O", "4b", 0.2537, 0.2387, 0.9638], ["O", "4b", 0.4095, 0.2783, 0.6397]], "relaxed_in": "r²SCAN", "before_relaxation": {"source": "a calculated one from the Alexandria database", "left_out_as_compressed": true, "compared_with": "the relaxed cell, which is over 3% larger"}}, "notes_on_the_results": {"notes": ["The crystal's relaxation began in space group P-3m1 with 15 atoms in the primitive cell, and didn't keep that symmetry.", "Through its 6 O, Pb shares corners with 6 Pu. Through its 6 O, each Pu shares corners with 3 Pb and 3 Pu (Pu–O–Pu 179 to 180°). That count leaves out Cs.", "The magnetic order is undecided, since the states that were compared may fill their orbitals differently.", "The starting structure's symmetry leaves electrons in a partly filled degenerate level, so strains that split it were tried too, and led to this state.", "Spin–orbit coupling, which the search of orders leaves out, splits an f shell's levels by itself, so the real crystal may gain nothing by distorting.", "The band gap is indirect, from a point near k = (0, 0.44, 0) to a point near k = (0.02, 0.54, 0.5). Both edges of the gap belong to the majority spin. The least direct gap within one spin lies at a point near k = (0, 0.46, 0). r²SCAN puts the filled 5f levels of plutonium too high and the empty ones too low, so the real gap may be much wider than r²SCAN's, as it was by 1.5 to 2 eV in our tests of three dioxides. Here k is in the reciprocal axes of the conventional cell.", "Spin–orbit coupling changes the gap by at most a third, and on average narrows the direct gaps by under a third of the least one, so the bands are taken not to be inverted by it."]}, "run_times": {"relaxation_and_ground_state": ["The learned potential PET-OMat, first guess at the structure, which DFT may not use (15 atoms): 8 s on 4 vCPUs (AMD EPYC).", "r²SCAN single point, 14 runs (15 atoms): from 14 s (100 k-points, light settings) to 3.3 min (50 k-points, spin-polarised, light settings) on 4 vCPUs (Intel Xeon), summing to 23 min.", "r²SCAN single point, 30 runs (spin-polarised): from 22 s to 5.5 min (both of those: 30 atoms, 72 k-points, light settings) on 16 vCPUs (Intel Xeon), summing to 46 min.", "r²SCAN relaxation, 6 runs (spin-polarised): from 1.7 min (15 atoms, 144 k-points, 6 steps) to 8.7 min (15 atoms, 72 k-points, 26 steps) on 16 vCPUs (Intel Xeon), summing to 29 min.", "r²SCAN single point with band energies, 4 runs (15 atoms, spin-polarised): from 58 s (48 k-points, bands at 18 k-points) to 3.7 min (144 k-points, bands at 157 k-points) on 16 vCPUs (Intel Xeon), summing to 7.7 min.", "r²SCAN+SOC single point with band energies, 2 runs (15 atoms, 48 k-points): 4.0 min (bands at 18 k-points) and 32 min (with a search for the band edges over many further k-points) on 16 vCPUs (Intel Xeon).", "Together these used 33 vCPU-hours."]}}